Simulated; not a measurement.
{"material": "amorphous Ge₁₆Sb₇S₇₇", "family": "chalcogenide glasses", "design": {"Ge": 16, "As": 0, "Sb": 7, "Si": 0, "Ga": 0, "chalcogens": {"S": 100}}, "nominal_atomic_percent": {"Ge": 16, "Sb": 7, "S": 77.0}, "method": "A learned potential (a NEP fitted to r²SCAN-D3) cooled 16 melts of about 400 atoms from 1400 K at 0.5 K/ps in LAMMPS. The melts were cooled under 0.1 GPa, which was then released. The densities and neighbours are the potential's, at 300 K, over the 16 that stayed amorphous. The mean coordination counts an atom's neighbours, which lie within 1.18 times the sum of the covalent radii. The neighbours are counted in the same way. The rest are means over small cells, which the potential quenched faster. r²SCAN-D3 in the DFT code relaxed the atoms without spin, in a cell whose volume the potential had set, and HSE06 was run on the result. A gap lies between a cell's highest filled and lowest empty levels at Γ. The gap without tail states leaves about four orbitals per hundred atoms out of each band. The formation energy is from the elements' crystals, with no correction. The quench is many orders of magnitude faster than any real melt's, and the glass has no hydrogen or pores, so a deposited film may be denser or lighter. This composition may crystallise or unmix when it is really melted. In tests r²SCAN-D3 lowered the potential's resting cells by 20 to 75 meV/atom, so the potential's structures are approximate.", "check_against_measurements": {"summary": "This method's density was compared with 44 bulk chalcogenide glasses. It was 5% low on average and 12% low at worst, and a change between any two was off by 4.4% (root mean square). Between like glasses of one series it did no better than keeping the volume of an atom constant. The error follows the composition, for a reason that is unchecked. Ge–As–Se glasses with at most 25% Ge and at least 60% Se were 6 to 10% too light and GeS₂ 12%, while selenides with 33 to 40% Ge were within 2%, glasses with Ga within about 3%, and tellurides 0 to 5% too light. The number density is the same quantity over the known mean mass, so it has the same errors. No deposited film was compared, and nor was any gap, formation energy or coordination number.", "properties": {"density": {"bar": "met", "least_change_taken_as_resolved": "13%"}, "number density": {"bar": "met", "least_change_taken_as_resolved": "13%"}}}, "density_g_per_cm3": {"mean": 2.591, "standard_error": 0.007}, "atoms_per_nm3": {"mean": 34.811, "standard_error": 0.088}, "formation_energy_ev_per_atom": {"mean": -0.149, "standard_error": 0.005}, "each_glass_density_g_per_cm3": [2.556, 2.553, 2.579, 2.539, 2.579, 2.606, 2.605, 2.579, 2.634, 2.623, 2.589, 2.614, 2.609, 2.596, 2.598, 2.604], "small_cells": {"asked": 6, "relaxed": 6, "with_hse06": 6, "whose_relaxation_ended_early": 0, "with_crystalline_order": 0}, "run_times": ["a learned potential's quench at 0.5 K/ps in LAMMPS, 4 melts to a run, 4 runs (400 atoms): 5,430 to 7,356 s each on 4 vCPUs (AMD EPYC).", "a learned potential's quench of 6 small cells in LAMMPS (81 atoms): 241 s on 4 vCPUs (AMD EPYC).", "r²SCAN-D3 relaxation, 6 runs (78 to 82 atoms): 159 to 489 s each on 16 vCPUs (AMD EPYC, Intel Xeon).", "r²SCAN-D3 single point, 6 runs (78 to 82 atoms): 7 to 21 s each on 16 vCPUs (AMD EPYC, Intel Xeon).", "HSE06 single point, 6 runs (78 to 82 atoms): 15 to 44 s each on 16 vCPUs (AMD EPYC, Intel Xeon)."]}